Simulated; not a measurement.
{"formula": "CsU2(PO4)3", "space_group": "P2_1/c", "property": "effective masses", "method": {"name": "r²SCAN+U without spin–orbit coupling or phonons, as the bare bands' conductivity masses, averaged over each edge's carriers at 300 K", "program": "The DFT code and BoltzTraP2 26.3.1"}, "notes": ["A carrier's mass is the harmonic mean over directions.", "The distance to the next band is the least at one k-point, among the states within 0.1 eV of the edge.", "A density-of-states mass is that of one band with both spins which would hold as many carriers.", "The moments are held in their order, which a real crystal may have lost at 300 K. Another order, even of nearly the same energy, can halve or double a heavy mass.", "Values are capped at 50 mₑ. A heavier mass is only rough, and the interpolation's noise can make it far too light.", "These masses can depend strongly on the U, and with the same U two codes differed by a quarter in one of our tests. Real carriers in such a crystal may hop as small polarons, which are left out.", "In reality an actinide's 5f bands are much changed by spin–orbit coupling and by correlation, which are left out, so the figures for any edge that is made of them are only a rough guide.", "Coordinates of k are in the reciprocal axes of the conventional cell.", "The remaining notes are on the crystal's structure and ground state.", "The ground state's moments on uranium are the spins alone, without the orbital moments that spin–orbit coupling brings. The real moments on uranium, and their order, may be quite different, or they may vanish.", "In our tests on UO₂, CeO₂ and CeF₃, the gap in r²SCAN+U was about 1 to 3 eV too narrow (against the measured gaps in Chen and Kaltsoyannis, J. Phys. Chem. C 126, 11426, 2022; Lukens et al., Chemical Science, 2023; and Itoh et al., Journal of Luminescence, 2009).", "With spin–orbit coupling a gap in r²SCAN+U is usually too narrow, so it needn't be nearer the real one than the gap without.", "r²SCAN+U can choose the wrong magnetic order, or give one to a crystal that really has none."], "caution": "Some of these results are doubtful; see the notes after them.", "structure": {"cell": {"a": 9.243, "b": 8.662, "c": 17.736, "beta": 120.59}, "sites": [["Cs", "4e", 0.1683, 0.0084, 0.4127], ["U", "4e", 0.1582, 0.0007, 0.9087], ["U", "4e", 0.4605, 0.5271, 0.2085], ["P", "4e", 0.1912, 0.2329, 0.7397], ["P", "4e", 0.2036, 0.7013, 0.6043], ["P", "4e", 0.5028, 0.7086, 0.4081], ["O", "4e", 0.0333, 0.1817, 0.1711], ["O", "4e", 0.0448, 0.6713, 0.6091], ["O", "4e", 0.147, 0.1347, 0.7972], ["O", "4e", 0.1963, 0.5987, 0.5319], ["O", "4e", 0.2181, 0.6281, 0.0853], ["O", "4e", 0.253, 0.1258, 0.6931], ["O", "4e", 0.3275, 0.148, 0.2955], ["O", "4e", 0.3362, 0.6765, 0.4046], ["O", "4e", 0.3514, 0.17, 0.9994], ["O", "4e", 0.3641, 0.6716, 0.6944], ["O", "4e", 0.4838, 0.1186, 0.6083], ["O", "4e", 0.4866, 0.1111, 0.1612]], "relaxed_in": "r²SCAN+U (U = 1 eV on uranium)", "starting_structure": "a measured one from the Crystallography Open Database"}, "values": {"electron_mass_mₑ": "over 50", "electron_masses_by_direction_mₑ": {"along b": "over 50", "at 2° from a": "over 50", "at 2° from the normal to the ab plane": "over 50"}, "electron_density_of_states_mass_mₑ": 18, "effective_density_of_conduction_states_at_300_K_per_cm3": 1.9e+21, "conduction_bottom_at": "Γ", "distance_to_the_next_conduction_band_of_its_spin_eV": 0.0, "distance_to_the_conduction_bottom_of_the_other_spin_eV": 0.87, "hole_mass_mₑ": 47, "hole_masses_by_direction_mₑ": {"along a": 16, "along b": "over 50", "normal to the ab plane": "over 50"}, "hole_density_of_states_mass_mₑ": 11, "effective_density_of_valence_states_at_300_K_per_cm3": 9.4e+20, "valence_top_at": "zone-boundary point k = (0.5, 0, 0)", "distance_to_the_next_valence_band_of_its_spin_eV": 0.0, "distance_to_the_valence_top_of_the_other_spin_eV": 2.08}, "ground_state": {"method": "r²SCAN+U", "program": "dft", "energy_above_hull_meV_per_atom": 0, "magnetic_order": "ferromagnetic", "kind_of_order_is_decided_in_this_method": false}, "notes_on_the_results": {"notes": ["The conduction band comes within 0.02 eV of its bottom at the zone-boundary point k = (0.5, 0, 0) too.", "Electrons, whose edge lies at Γ: 210 mₑ along b, 370 at 2° from a and 2400 at 2° from the normal to the ab plane, with a harmonic mean of 390. Their band comes within 0.02 eV of that edge at the zone-boundary point k = (0.5, 0, 0), where the gap counts as direct. Their density-of-states mass, that of one band with both spins which would hold as many carriers as all their valleys do, is 18.1 mₑ. Two bands of one spin meet at the edge, to within 5 meV. The other spin's edge lies about 0.87 eV higher.", "Holes, whose edge lies at the zone-boundary point k = (0.5, 0, 0): 15.9 mₑ along a, 1100 along b and 12000 normal to the ab plane, with a harmonic mean of 46.9. Their density-of-states mass, that of one band with both spins which would hold as many carriers as all their valleys do, is 11.2 mₑ. Two bands of one spin meet at the edge, to within 5 meV. The other spin's edge lies about 2.08 eV lower.", "The gap of these bands, 1.70 eV, is well under HSE06's, 3.18, so their edges may be other states than the real ones, or have other shapes.", "A check of the slopes at some points suggests that the interpolation makes the electrons about 10% too heavy.", "The remaining notes are on the crystal's structure and ground state.", "The magnetic order is undecided, since the lowest states are too close to rank with confidence.", "The ground state's band edges weren't searched for again with spin–orbit coupling, so its gap with that may be too wide."], "on_the_method": {"known_error": "We have no test on magnets or on bands as narrow as its electrons' and holes', whose masses depend strongly on the functional and the U, and whose real carriers often hop as small polarons."}}, "run_times": {"this_property": ["r²SCAN+U single point with band energies, 6 runs (72 atoms, 36 k-points, spin-polarised): from 7.9 min (bands at 2 k-points) to 39 min (bands at 160 k-points) on 16 vCPUs (Intel Xeon), summing to 2.4 h.", "r²SCAN+U single point with band energies (72 atoms, 36 k-points, bands at 58 k-points, spin-polarised): 4.6 min on 32 vCPUs (AMD EPYC).", "BoltzTraP2, band interpolation and Boltzmann transport (72 atoms, 35 bands, 40 irreducible k-points): 5 s on 4 vCPUs (AMD EPYC).", "Together these used 41 vCPU-hours."]}}